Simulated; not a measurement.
{"formula": "YAg2Ga2", "space_group": "P4/nmm", "property": "electric field gradients and quadrupole couplings", "method": {"name": "r²SCAN", "program": "dft", "known_error": "In our tests on 74 crystals, 83 quadrupole couplings of various elements lay typically 10% from the measured ones, and within 25% four times in five, though small ones can be far off."}, "notes": ["The gradients are for atoms at rest. Vzz is the tensor's principal value of largest size. A coupling is the size of eQVzz/h, for the isotope's tabulated quadrupole moment Q (Stone, IAEA, INDC(NDS)-0833, 2021). A site's number counts its element's sites in the structure's order."], "caution": "Some of these results are doubtful; see the notes after them.", "structure": {"origin_choice": 2, "cell": {"a": 4.197, "c": 11.164}, "sites": [["Y", "2c", 0.25, 0.25, 0.2492], ["Ag", "2a", 0.75, 0.25, 0], ["Ag", "2c", 0.25, 0.25, 0.6383], ["Ga", "2b", 0.75, 0.25, 0.5], ["Ga", "2c", 0.25, 0.25, 0.8607]], "relaxed_in": "r²SCAN", "starting_structure": "a calculated one from the Open Quantum Materials Database"}, "values": {"sites": {"Y": {"Vzz_1e21_V_per_m2": 3.88, "asymmetry": 0.0}, "Ag1": {"Vzz_1e21_V_per_m2": -2.46, "asymmetry": 0.0}, "Ag2": {"Vzz_1e21_V_per_m2": -0.71, "asymmetry": 0.0}, "Ga1": {"Vzz_1e21_V_per_m2": -3.74, "asymmetry": 0.0, "Vzz_axis": "along c", "isotope": "69Ga", "quadrupole_coupling_size_MHz": 15.5, "highest_NQR_line_MHz": 7.73}, "Ga2": {"Vzz_1e21_V_per_m2": -0.23, "asymmetry": 0.0, "Vzz_axis": "along c (towards a neighbouring Ag)", "isotope": "69Ga", "quadrupole_coupling_size_MHz": 0.961, "highest_NQR_line_MHz": 0.48}}}, "ground_state": {"method": "r²SCAN", "program": "dft", "energy_above_hull_meV_per_atom": 115, "magnetic_order": "none"}, "notes_on_the_results": {"notes": ["At Ga2, a coarser mesh of k-points changes the gradient by 11%.", "By Löwdin's projections, Ga1's p orbital along the axis of Vzz holds 0.97 electrons, and the two across it 0.76 each on average; Ga2's p orbital along the axis of Vzz holds 0.90 electrons, and the two across it 0.94 each on average. These counts move charge from anions to cations, so they compare only between sites with like neighbours, and to about 0.03 electron. In our tests such counts followed large changes of a gradient, but not always those of about 10%.", "At Y, Ag1 and Ag2, a coarser mesh of k-points may change the gradient by up to a quarter, or by 0.04 × 10²¹ V/m² where it is small."]}, "run_times": {"this_property": ["r²SCAN single point with electric field gradients, 2 runs (10 atoms): 19 s (968 k-points) and 21 s (1,960 k-points) on 16 vCPUs (Intel Xeon).", "r²SCAN single point (10 atoms, 432 k-points): 43 s on 4 vCPUs (Intel Xeon).", "Together these used 14 vCPU-minutes."]}}